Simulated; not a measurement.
{"material": "Hf0.5Zr0.5O2 with Ti on 12.5% of the cation sites, as a (001) film at +2% biaxial strain", "series": ["Hf0.5Zr0.5O2 with n Ti on cation sites, in a cell of 32 formula units, as a (001) film at +2% strain: the number n changes", "Hf0.5Zr0.5O2 with 4 X on cation sites, in a cell of 32 formula units, as a (001) film at +2% strain: the element X changes", "Hf0.5Zr0.5O2 with 4 Ti on cation sites, in a cell of 32 formula units, as a (001) film: the strain changes", "Fluorite oxides with 4 Ti on cation sites, in a cell of 32 formula units, as a (001) film at +2% strain: the host changes"], "method": "Plane-wave PAW DFT in our DFT code, with static nuclei, in a neutral periodic cell of 32 formula units, Hf14Zr14Ti4O64. Structures were searched with the learned potential PET-MAD, which also proposed the steps, and relaxed on r²SCAN+rVV10's forces at the k-point (¼, ¼, ¼). Values in r²SCAN, PBEsol and LDA are each relaxed again in that functional, on its own lattice, and HSE06's are single points on the r²SCAN+rVV10 structures. Energies, gaps and charges are taken on four k-points that include Γ, after a search for lower electronic states, which also tries spin in the main method, and in the others if the gap is narrow. A gap is between the last filled and the first empty level there, a defect's included. The smooth cutoff is centred at 570 eV, or 510 eV in HSE06. The film is a bulk cell with no surfaces, whose plane is held at this strain from the same composition's stress-free polar phase (positive is tensile). It can stretch and shear out of that plane. The polar phase's long axis is a, its polar and spacer layers alternate along b, and its polar axis is c. Space groups are those of the pure oxides. The starting state was tested for a plateau by relaxing its atoms further, towards 0.001 eV/Å, and then its cell if they moved, and any fall of over 0.5 meV per formula unit was kept. The reversed states and any minimum on a route weren't tested so. The cations are in one fixed quasi-random arrangement. Coordinations are Hoppe's effective ones, with their weighted bond lengths. The dopants' and vacancies' sites aren't searched again in the reversed state, so it can differ in energy. Uniform reversal is a climbing elastic band on which the rows of anions along c are held in step, as is the ions' net shift along a and b. The atoms are otherwise free. A barrier is its top over the starting state. That top wasn't tested for a second unstable direction, so a lower way may lie beside it. The polarisation is half the charge that a reversal moves along c, by Berry phases. Those phases, and the images' and the reversed state's energies, are at (¼, ¼, ¼). The steepest slope is the field along c at which the band's own path would run downhill throughout. Nothing is relaxed in a field, so it only estimates the intrinsic coercive field. Real films switch by nuclei and moving walls, at lower fields. The free path holds no atoms, and its barrier depends on the cell's size. It was searched with PET-MAD, on which its way between the saddles rests. The other methods have only the saddle that is highest in the main one.", "known_errors": ["The checks against measurements give mean differences, for r²SCAN+rVV10 unless another method is named. Our marks were set beforehand. A value's is in brackets, and changes between compositions or stresses have to be within 50% of their size, with 80% going the right way.", "The polarisation by the tetragonal route, against spontaneous ones inferred from Y-doped HfO2 films: 12% off on 3 values (mark 20%). This met our marks.", "That polarisation, against √3 times the remanent one of (111) HfO2 films with Ce, Y or Zr: 2.1 times as large on 5 values (mark 20%); the changes are 46% off; 2 of 2 go the right way. This missed our marks. A remanent value counts only the part of a film that is polar and switches.", "The steepest slope of a uniform reversal's energy against its polarisation, on the route where it's least, against the coercive fields along c of (111) HfO2 films with Ce, Y or Zr: 7.7 times as large on 5 values (mark 50%). This missed our marks. Films switch by nuclei and moving walls.", "Barriers have no measured values. Other dopants weren't checked, nor the effects of vacancies or strain.", "VASP's r²SCAN+rVV10 differs by 4% on 22 barriers (of 74 meV per formula unit on average).", "In undoped crystals, on 24 barriers (of 106 meV per formula unit on average), the differences from the RPA are 5% for r²SCAN+rVV10, 7% for r²SCAN, 5% for PBEsol, 9% for LDA and 12% for HSE06.", "The free path is searched twice, the second time harder, and the lower sound one is kept. ", "Our DFT code warns that the Berry phases' mesh is coarse, but 2×2×4 k-points changed 15 polarisations by 0.3% at most.", "Another quasi-random arrangement of the dopants changed 48 uniform barriers by 11% on average, and 37 meV per formula unit at most."], "doubts": ["Some of these results are doubtful; see the notes after them."], "starting_state": {"r²SCAN+rVV10": {"a_b_c_A": [5.34, 5.096, 4.995], "angles_deg": [90.4, 89.6, 90.0], "volume_per_cation_site_A3": 33.99, "by_element": {"Ti": {"coordination": 5.5, "bond_A": 1.985, "bader_charge_e": 2.36}, "Hf": {"coordination": 6.4, "bond_A": 2.128, "bader_charge_e": 2.73}, "Zr": {"coordination": 6.4, "bond_A": 2.143, "bader_charge_e": 2.69}, "O": {"coordination": 3.2, "bond_A": 2.113, "bader_charge_e": -1.33}}, "mean_anion_shifts_from_fluorite_A": {"tetragonal_along_a": 0.404, "polar_along_c": 0.221, "antipolar_along_c": 0.262}, "mean_stress_in_the_plane_GPa": 6.4}, "gap_eV": {"r²SCAN+rVV10": 3.39, "HSE06": 4.66}}, "uniform_reversal": {"by the tetragonal structure": {"motion": "The threefold oxygens go back through their fluorite sites, and the same layers end polar.", "no_band_to_a_reversed_state": "In r²SCAN+rVV10 the reversed state distorted past our own limits for counting it as that phase, or changed its variant. It ended 0.33 Å rms from the pure polar phase, with 8 atoms over 0.7 Å from its sites, and 39% of the way to the monoclinic phase.", "HSE06_along_the_band": {"about": "The r²SCAN+rVV10 top is image 14, where the start is 0. HSE06 was run on each inner image whose r²SCAN+rVV10 energy over the start is positive and exceeds 80% of HSE06's at that top, and its highest counts as its top. Its own path wasn't relaxed.", "energy_by_image_meV_per_formula_unit": {"1": -0.9, "2": -4.3, "13": -9.8, "14": -0.8, "15": -0.3, "16": -2.5}}, "r²SCAN+rVV10": {"tetragonal_minimum": "a distorted one, in which only 32% of the Hf and Zr that could have eight bonds keep them", "anions'_mean_travel_against_the_cations_A": 0.231, "effective_charge_of_an_anion_over_that_travel_e": -1.89, "images": {"charge_switched_uC_per_cm2": [0.0, 2.4, 5.8, 8.7, 15.7, 22.0, 27.2, 31.5, 34.7, 37.4, 37.5, 38.6, 39.8, 41.3, 42.4, 42.6, 42.0, 41.2], "energy_meV_per_formula_unit": [0.0, 1.3, 0.4, -6.8, -4.0, -2.9, -13.0, -29.6, -44.2, -50.3, -40.1, -24.4, -8.6, 3.7, 9.0, 8.1, 5.0, 2.6], "largest_force_left_eV_per_A": 0.06}}, "top": {"r²SCAN+rVV10": {"a_b_c_A": [5.34, 5.096, 5.029], "angles_deg": [91.1, 85.5, 90.0], "volume_per_cation_site_A3": 34.11, "by_element": {"Ti": {"coordination": 4.9, "bond_A": 1.93, "bader_charge_e": 2.35}, "Hf": {"coordination": 5.9, "bond_A": 2.102, "bader_charge_e": 2.73}, "Zr": {"coordination": 6.3, "bond_A": 2.135, "bader_charge_e": 2.69}, "O": {"coordination": 2.9, "bond_A": 2.089, "bader_charge_e": -1.33}}, "mean_anion_shifts_from_fluorite_A": {"tetragonal_along_a": 0.384, "polar_along_c": -0.016, "antipolar_along_c": 0.112}, "mean_stress_in_the_plane_GPa": 3.3}, "gap_eV": {"r²SCAN+rVV10": 3.74, "HSE06": 5.01}}}, "with the layers changing roles": {"motion": "The spacer layers turn polar as the polar ones turn into spacers. Halfway is the Pbcn structure, or the tetragonal one where the antipolar shift vanishes.", "barrier_meV_per_formula_unit": {"r²SCAN+rVV10": 1.4, "PBEsol": 0.9, "LDA": 4.8}, "HSE06_along_the_band": {"about": "The r²SCAN+rVV10 top is image 1, where the start is 0. HSE06 was run on each inner image whose r²SCAN+rVV10 energy over the start is positive and exceeds 80% of HSE06's at that top, and its highest counts as its top. Its own path wasn't relaxed.", "energy_by_image_meV_per_formula_unit": {"1": -1.8}}, "polarisation_uC_per_cm2": {"r²SCAN+rVV10": 37.6, "PBEsol": 39.1, "LDA": 45.4}, "steepest_slope_as_a_field_there_and_back_MV_per_cm": {"r²SCAN+rVV10": [28.4, 21.6], "PBEsol": [34.7, 24.2], "LDA": [39.8, 26.1]}, "reversed_state's_energy_meV_per_formula_unit": {"r²SCAN+rVV10": -4.9, "PBEsol": -4.4, "LDA": -1.6}, "antipolar_shift_near_halfway_A": {"r²SCAN+rVV10": 0.28, "PBEsol": 0.28, "LDA": 0.28}, "r²SCAN+rVV10": {"note": "A structure on the way lies below both polar states, so they're only metastable against it.", "anions'_mean_travel_against_the_cations_A": 0.428, "effective_charge_of_an_anion_over_that_travel_e": -1.86, "images": {"charge_switched_uC_per_cm2": [0.0, 3.6, 7.9, 9.3, 14.6, 21.2, 28.2, 34.3, 39.3, 41.8, 48.3, 56.7, 65.1, 70.8, 75.2], "energy_meV_per_formula_unit": [0.0, 1.4, -3.3, -9.3, -5.9, -2.7, -16.0, -41.8, -56.6, -41.9, -14.2, -1.1, -6.0, -4.0, -4.9], "largest_force_left_eV_per_A": 0.05}}, "top": {"r²SCAN+rVV10": {"a_b_c_A": [5.34, 5.096, 5.004], "angles_deg": [90.5, 88.4, 90.0], "volume_per_cation_site_A3": 34.04, "by_element": {"Ti": {"coordination": 5.6, "bond_A": 1.985, "bader_charge_e": 2.36}, "Hf": {"coordination": 6.3, "bond_A": 2.12, "bader_charge_e": 2.73}, "Zr": {"coordination": 6.4, "bond_A": 2.139, "bader_charge_e": 2.69}, "O": {"coordination": 3.1, "bond_A": 2.108, "bader_charge_e": -1.33}}, "mean_anion_shifts_from_fluorite_A": {"tetragonal_along_a": 0.41, "polar_along_c": 0.2, "antipolar_along_c": 0.266}, "mean_stress_in_the_plane_GPa": 5.4}, "gap_eV": {"r²SCAN+rVV10": 3.4, "HSE06": 4.67}}}, "across the cation planes": {"motion": "The threefold oxygens go on through a plane of cations, by the Pbcm structure. That moves charge the opposite way to the other two routes.", "barrier_meV_per_formula_unit": {"r²SCAN+rVV10": 147.4, "PBEsol": 145.2, "LDA": 126.8, "HSE06": 191.3}, "polarisation_uC_per_cm2": {"r²SCAN+rVV10": 80.2, "PBEsol": 78.8, "LDA": 73.4}, "steepest_slope_as_a_field_there_and_back_MV_per_cm": {"r²SCAN+rVV10": [14.1, 13.9], "PBEsol": [14.3, 14.2], "LDA": [13.9, 14.0]}, "reversed_state's_energy_meV_per_formula_unit": {"r²SCAN+rVV10": 0.7, "PBEsol": 0.5, "LDA": 1.7}, "r²SCAN+rVV10": {"anions'_mean_travel_against_the_cations_A": 0.818, "effective_charge_of_an_anion_over_that_travel_e": -2.08, "images": {"charge_switched_uC_per_cm2": [0.0, 9.8, 22.7, 38.8, 57.8, 79.5, 101.6, 120.9, 137.2, 150.2, 160.4], "energy_meV_per_formula_unit": [0.0, 9.1, 40.0, 86.9, 128.4, 147.4, 127.7, 84.6, 37.3, 8.9, 0.7], "largest_force_left_eV_per_A": 0.03}}, "top": {"r²SCAN+rVV10": {"a_b_c_A": [5.34, 5.096, 4.833], "angles_deg": [90.1, 90.1, 90.0], "volume_per_cation_site_A3": 32.88, "by_element": {"Ti": {"coordination": 5.6, "bond_A": 1.999, "bader_charge_e": 2.34}, "Hf": {"coordination": 6.6, "bond_A": 2.153, "bader_charge_e": 2.73}, "Zr": {"coordination": 6.4, "bond_A": 2.159, "bader_charge_e": 2.68}, "O": {"coordination": 3.1, "bond_A": 2.122, "bader_charge_e": -1.33}}, "mean_anion_shifts_from_fluorite_A": {"tetragonal_along_a": 0.364, "polar_along_c": 0.606, "antipolar_along_c": 0.607}, "mean_stress_in_the_plane_GPa": 11.0}, "gap_eV": {"r²SCAN+rVV10": 3.09, "HSE06": 4.35}}}}, "easiest_uniform_route": {"r²SCAN+rVV10": "with the layers changing roles", "PBEsol": "with the layers changing roles", "LDA": "with the layers changing roles"}, "lowest_free_path_found": {"search": "PET-MAD relaxed 8 paths, towards 2 reversed states. The one that was kept, by its r²SCAN+rVV10 top, began as the route with the layers changing roles, taken as a moving front. It has 1 high summit in PET-MAD, of which r²SCAN+rVV10 refined 1.", "barrier_meV_per_formula_unit": {"r²SCAN+rVV10": 0.8, "PBEsol": 0.4, "LDA": 3.3}, "note": "Its rows of oxygen are in step at its top, as at a saddle of uniform reversal, though a single atom can lead the motion there.", "PET-MAD": {"deepest_well_on_the_way_under_both_polar_states_meV_per_formula_unit": 64}, "r²SCAN+rVV10": {"barrier_eV_per_cell": 0.03, "rows_of_oxygen_at_the_top": {"under a fifth of the way": 16, "on their way": 0, "over four fifths of the way": 0}}, "top": {"r²SCAN+rVV10": {"a_b_c_A": [5.34, 5.096, 5.001], "angles_deg": [90.5, 88.6, 90.0], "volume_per_cation_site_A3": 34.02, "by_element": {"Ti": {"coordination": 5.6, "bond_A": 1.987, "bader_charge_e": 2.36}, "Hf": {"coordination": 6.3, "bond_A": 2.122, "bader_charge_e": 2.73}, "Zr": {"coordination": 6.4, "bond_A": 2.141, "bader_charge_e": 2.69}, "O": {"coordination": 3.1, "bond_A": 2.11, "bader_charge_e": -1.33}}, "mean_anion_shifts_from_fluorite_A": {"tetragonal_along_a": 0.407, "polar_along_c": 0.207, "antipolar_along_c": 0.265}, "mean_stress_in_the_plane_GPa": 5.7}, "gap_eV": {"r²SCAN+rVV10": 3.4, "HSE06": 4.68}}}, "changes": {"from": "Hf0.5Zr0.5O2 with Ti on 12.5% of the cation sites, as a (001) film at 0% biaxial strain", "the barrier to uniform reversal with the layers changing roles, in meV per formula unit": "Not compared, as the two cases' bands pass by different structures halfway.", "the barrier to uniform reversal across the cation planes, in meV per formula unit": {"r²SCAN+rVV10": 25.0, "PBEsol": 21.7, "LDA": 8.1, "HSE06": 39.6, "methods_agree_on_the_sign": "yes among these, but the polar phase isn't kept in r²SCAN"}, "the barrier on the lowest free path found, in meV per formula unit": {"r²SCAN+rVV10": -31.9, "PBEsol": -32.7, "LDA": -35.1, "methods_agree_on_the_sign": "yes among these, but the polar phase isn't kept in r²SCAN", "note": "In the other case HSE06's point may lie under its own top. The two paths differ in kind, as only one has its rows in step at its top."}, "the polarisation that reverses across the cation planes, in μC/cm²": {"r²SCAN+rVV10": 10.2, "PBEsol": 9.6, "LDA": 6.1, "methods_agree_on_the_sign": "yes among these, but the polar phase isn't kept in r²SCAN"}}, "r²SCAN+rVV10_structure_at_the_top_with_the_layers_changing_roles": {"cell_A": [[10.681, 0.0, 0.0], [0.0, 10.192, 0.0], [0.28, -0.085, 10.005]], "fractional_positions": {"Ti": "0.0275 0.9906 0.0099; 0.2189 0.5070 0.2637; 0.5291 0.4924 0.5128; 0.4793 0.7440 0.7389", "Hf": "0.0187 0.0088 0.4979; 0.9778 0.2367 0.7529; 0.0091 0.4960 0.5082; 0.9831 0.7394 0.2537; 0.2647 0.2442 0.5022; 0.2652 0.7450 0.4997; 0.4919 0.2528 0.2537; 0.4766 0.2392 0.7539; 0.5207 0.5157 0.9883; 0.4828 0.7358 0.2487; 0.7240 0.0100 0.7557; 0.7613 0.2545 0.0057; 0.7675 0.2380 0.4976; 0.7672 0.7478 0.0004", "Zr": "0.9874 0.2354 0.2402; 0.0190 0.5084 0.0006; 0.9898 0.7453 0.7488; 0.2407 0.0107 0.2470; 0.2305 0.0085 0.7560; 0.2662 0.2647 0.0183; 0.2376 0.5080 0.7414; 0.2705 0.7366 0.9950; 0.5057 0.9953 0.0116; 0.5142 0.0072 0.4958; 0.7385 0.0081 0.2407; 0.7313 0.5098 0.2526; 0.7391 0.5131 0.7438; 0.7633 0.7549 0.5101", "O": "0.1436 0.1383 0.1231; 0.1149 0.1445 0.3763; 0.1379 0.1453 0.6290; 0.0773 0.1140 0.8753; 0.0800 0.3995 0.1691; 0.1831 0.4087 0.4264; 0.0692 0.4038 0.6777; 0.1837 0.4091 0.9182; 0.1469 0.6369 0.1316; 0.0902 0.6258 0.3750; 0.1407 0.6397 0.6218; 0.1144 0.6456 0.8761; 0.0740 0.9040 0.1740; 0.1836 0.9043 0.4176; 0.0747 0.9040 0.6656; 0.1829 0.9044 0.9294; 0.3939 0.1276 0.1281; 0.3650 0.1160 0.3767; 0.3862 0.1030 0.6281; 0.3347 0.1289 0.8775; 0.3228 0.3669 0.1912; 0.4376 0.3564 0.4328; 0.3200 0.3424 0.6724; 0.4325 0.3516 0.9256; 0.4020 0.6242 0.1043; 0.3281 0.6279 0.3436; 0.3999 0.6099 0.6027; 0.3664 0.6095 0.8576; 0.3353 0.8622 0.1540; 0.4291 0.8452 0.4210; 0.3221 0.8363 0.6777; 0.4336 0.8443 0.9029; 0.6408 0.1418 0.1226; 0.6138 0.1454 0.3737; 0.6354 0.1389 0.6252; 0.5823 0.1239 0.8725; 0.5763 0.4044 0.1616; 0.6815 0.4021 0.4271; 0.5693 0.4043 0.6750; 0.6846 0.4110 0.9177; 0.6437 0.6442 0.1211; 0.5837 0.6173 0.3703; 0.6435 0.6307 0.6134; 0.6096 0.6512 0.8618; 0.5734 0.9037 0.1794; 0.6818 0.9092 0.4215; 0.5698 0.8861 0.6673; 0.6833 0.9100 0.9327; 0.8963 0.1025 0.1064; 0.8649 0.1073 0.3658; 0.8878 0.1073 0.6180; 0.8271 0.1390 0.8566; 0.8245 0.3429 0.1774; 0.9313 0.3420 0.4173; 0.8250 0.3502 0.6626; 0.9334 0.3478 0.9263; 0.8925 0.6077 0.1264; 0.8433 0.6212 0.3750; 0.8925 0.6151 0.6242; 0.8633 0.6173 0.8744; 0.8231 0.8414 0.1752; 0.9338 0.8476 0.4262; 0.8213 0.8478 0.6843; 0.9368 0.8587 0.9290"}}, "notes_on_the_results": {"doubts": ["In r²SCAN, the polar phase distorted past our own limits for counting it as that phase, or changed its variant. It ended 0.32 Å rms from the pure polar phase, with 8 atoms over 0.7 Å from its sites, and 41% of the way to the monoclinic phase.", "On the route by the tetragonal structure none of HSE06's inner points lies above the start, so it's given no barrier.", "In r²SCAN+rVV10 the band with the layers changing roles passes through a structure 52 meV per formula unit below both polar states. The barrier that is given counts from the start, and the climb out of that structure is larger.", "On the route with the layers changing roles none of HSE06's inner points lies above the start, so it's given no barrier.", "In PET-MAD the free path passes through a structure 64 meV per formula unit below both polar states. The barrier that is given counts from the start, and the climb out of that structure is larger.", "The structure found as the free path's top lies no higher than an end of its path in HSE06 (-1.2 meV per formula unit), so it's no top there, and isn't given as a barrier."]}, "run_times": ["tighter r²SCAN+rVV10 relaxations of the phases in our DFT code, 6 runs (96 atoms): 62 to 93 s each on 8 vCPUs (AMD EPYC 9755, Intel Xeon).", "one route's r²SCAN+rVV10 relaxations and elastic bands in our DFT code, with starts and steps from PET-MAD, 3 runs (96 atoms): 787 to 2,458 s each on 8 vCPUs (AMD EPYC 9755).", "a search for paths with PET-MAD, and its r²SCAN+rVV10 saddles in our DFT code, 2 runs (96 atoms): 666 to 1,382 s each on 16 vCPUs (AMD EPYC 9755, Intel Xeon 6975P-C).", "r²SCAN+rVV10 single points in our DFT code, with a search for lower electronic states and Bader charges (96 atoms): 2,597 s on 8 vCPUs (AMD EPYC 9755).", "the phases, bands and saddle relaxed again in r²SCAN, in our DFT code, with steps from PET-MAD (96 atoms): 556 s on 8 vCPUs (AMD EPYC 9755).", "tighter r²SCAN relaxations of the phases in our DFT code (96 atoms): 278 s on 8 vCPUs (AMD EPYC 9755).", "r²SCAN single points in our DFT code, with a search for lower electronic states (96 atoms): 406 s on 8 vCPUs (AMD EPYC 9755).", "the phases, bands and saddle relaxed again in PBEsol, in our DFT code, with steps from PET-MAD (96 atoms): 1,216 s on 8 vCPUs (AMD EPYC 9755).", "tighter PBEsol relaxations of the phases in our DFT code (96 atoms): 220 s on 8 vCPUs (AMD EPYC 9755).", "PBEsol single points in our DFT code, with a search for lower electronic states (96 atoms): 270 s on 8 vCPUs (AMD EPYC 9755).", "the phases, bands and saddle relaxed again in LDA, in our DFT code, with steps from PET-MAD (96 atoms): 1,778 s on 8 vCPUs (AMD EPYC 9755).", "tighter LDA relaxations of the phases in our DFT code (96 atoms): 202 s on 8 vCPUs (AMD EPYC 9755).", "LDA single points in our DFT code, with a search for lower electronic states (96 atoms): 225 s on 8 vCPUs (AMD EPYC 9755).", "HSE06 single points in our DFT code, with a search for lower electronic states, 3 runs (96 atoms): 15 to 75 s each on one H100.", "r²SCAN+rVV10 single points in our DFT code, with a search for lower electronic states and Berry phases (96 atoms): 2,751 s on 8 vCPUs (AMD EPYC 9755).", "PBEsol single points in our DFT code, with a search for lower electronic states and Berry phases (96 atoms): 358 s on 8 vCPUs (AMD EPYC 9755).", "LDA single points in our DFT code, with a search for lower electronic states and Berry phases (96 atoms): 384 s on 8 vCPUs (AMD EPYC 9755)."]}